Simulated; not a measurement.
{"formula": "Zr3Sn", "space_group": "Pm-3n", "property": "shifts of the vibrations at Γ with pressure", "method": {"name": "harmonic modes at Γ, from force constants by displacements in r²SCAN, in cells with 2% less and more volume, with the shape and atoms relaxed, in the same magnetic order", "program": "The DFT code, with our own scripts for the modes and their slopes", "known_error": "In our only test on a metal, Sb, the slope was nearly twice the measured one, while in 14 insulators without moments, half of 62 measured slopes, all under 10 cm⁻¹ per GPa, were met within 0.4."}, "notes": ["A Grüneisen parameter is −d ln ν/d ln V, and a slope is that times the frequency over the bulk modulus, both at zero pressure and 0 K.", "In our tests, two codes' Grüneisen parameters differed by up to 0.15 for lines above 170 cm⁻¹, and mostly by up to 0.4 for those from 90 to 150, and none under 90 was compared. For a line near 90 cm⁻¹ that pressure softens fast, they were −5.9 and −4.4.", "In our tests on 20 non-magnetic metals in r²SCAN, 1.5 times the k-points along each axis changed the highest line's Grüneisen parameter by 3% or less in 18, and by 10 and 14% in the other two.", "The k-points can move a metal's low modes far: in our tests a denser mesh raised one by half in one metal, and made a large imaginary one real in another.", "The values leave out spin–orbit coupling."], "caution": "Some of these results are doubtful; see the notes after them.", "structure": {"cell": {"a": 5.637}, "sites": [["Zr", "6c", 0.25, 0, 0.5], ["Sn", "2a", 0, 0, 0]], "relaxed_in": "r²SCAN", "starting_structure": "a calculated one from the Materials Project"}, "values": {"highest_mode_slope_cm-1_per_GPa": 0.9, "highest_mode_gruneisen_parameter": 0.41, "least_gruneisen_parameter_of_modes_from_50_cm-1": 0.41, "modes": [{"frequency_cm-1": 92, "symmetry": "T2u", "allowed_in": "neither Raman nor infrared", "gruneisen_parameter": 1.5, "slope_cm-1_per_GPa": 1.3, "kinetic_energy_and_motion": "Sn 59%, Zr 41%"}, {"frequency_cm-1": 113, "symmetry": "T1g", "allowed_in": "neither Raman nor infrared", "gruneisen_parameter": 1.5, "slope_cm-1_per_GPa": 1.6, "kinetic_energy_and_motion": "Zr 100%"}, {"frequency_cm-1": 116, "symmetry": "T1u", "allowed_in": "infrared", "gruneisen_parameter": 1.2, "slope_cm-1_per_GPa": 1.4, "kinetic_energy_and_motion": "Zr 84%, Sn 16%"}, {"frequency_cm-1": 130, "symmetry": "T2g", "allowed_in": "Raman", "gruneisen_parameter": 1.7, "slope_cm-1_per_GPa": 2.1, "kinetic_energy_and_motion": "Zr 100%"}, {"frequency_cm-1": 154, "symmetry": "T2u", "allowed_in": "neither Raman nor infrared", "gruneisen_parameter": 2.5, "slope_cm-1_per_GPa": 3.6, "kinetic_energy_and_motion": "Zr 59%, Sn 41%"}, {"frequency_cm-1": 159, "symmetry": "T1u", "allowed_in": "infrared", "gruneisen_parameter": 1.9, "slope_cm-1_per_GPa": 2.8, "kinetic_energy_and_motion": "Sn 54%, Zr 46%"}, {"frequency_cm-1": 227, "symmetry": "Eg", "allowed_in": "Raman", "gruneisen_parameter": 0.83, "slope_cm-1_per_GPa": 1.8, "kinetic_energy_and_motion": "Zr 100%"}, {"frequency_cm-1": 243, "symmetry": "A2g", "allowed_in": "neither Raman nor infrared", "gruneisen_parameter": 0.41, "slope_cm-1_per_GPa": 0.9, "kinetic_energy_and_motion": "Zr 100%"}], "bulk_modulus_GPa": 105}, "ground_state": {"method": "r²SCAN", "program": "dft", "energy_above_hull_meV_per_atom": 24, "magnetic_order": "ferromagnetic"}, "notes_on_the_results": {"notes": ["If it's really a metal, free electrons largely hide the infrared lines.", "A separate calculation of its harmonic spectrum, by frozen waves, found no imaginary mode at its own wavevectors.", "The remaining notes are on the crystal's structure and ground state.", "DFT often gives a metal weak moments that the real one lacks, so this one's may not be real."]}, "run_times": {"this_property": ["r²SCAN relaxation in a fixed cell, 3 runs (8 atoms, 500 k-points, spin-polarised, 1 step): 7 to 9 s each on 16 vCPUs (AMD EPYC), summing to 25 s.", "r²SCAN finite-difference Γ-point phonons with their ground state, 3 runs (8 atoms, 500 k-points, spin-polarised): 87 s to 1.7 min each on 16 vCPUs (AMD EPYC), summing to 4.8 min.", "Together these used 84 vCPU-minutes."]}}